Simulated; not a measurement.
{"formula": "Ba4PdP2", "space_group": "I-42d", "property": "refractive index and optical absorption", "method": {"name": "r²SCAN+rVV10 by independent particles, moved to HSE06's gap, without excitons, local fields, phonons or spin–orbit coupling", "program": "dft", "known_error": "In our tests on 54 crystals with direct gaps over 1.2 eV, it missed the refractive index measured below the gap by 3% on average, while Abbe numbers were about a quarter too high, and absorption near the edge was often only half the measured."}, "notes": ["The onsets share the error of HSE06's gap. In our tests on nine compounds of Pd, Pt or Ir without moments, none an oxide, fluoride or chloride, HSE06 missed the measured gap by 0.3 eV on average, either way.", "Coordinates of k are in the reciprocal axes of the conventional cell."], "caution": "The crystal's structure or ground state is in some doubt; see the notes after the results.", "values": {"refractive_index_at_long_wavelengths": 3.34, "electronic_permittivity": 11.1, "refractive_index_at_589_nm": 4.03, "refractive_index_at_589_nm_by_polarisation": {"across c": 4.22, "along c": 3.6}, "birefringence_at_long_wavelengths": 0.564, "birefringence_at_589_nm": 0.624, "abbe_number": null, "onset_of_direct_absorption_at_1_per_μm_eV": 0.99, "onset_above_band_gap_eV": 0.01, "onset_of_direct_absorption_at_10_per_μm_eV": 1.33, "direct_absorption_at_589_nm_per_μm": 27, "efficiency_of_an_ideal_solar_cell_0.5_μm_thick_by_direct_absorption_percent": 31.0}, "structure": {"cell": {"a": 9.713, "c": 9.706}, "sites": [["Ba", "16e", 0.0712, 0.1804, 0.3112], ["Pd", "4a", 0, 0, 0], ["P", "8d", 0.3744, 0.25, 0.125]], "relaxed_in": "r²SCAN+rVV10", "starting_structure": "a calculated one from the Alexandria database"}, "ground_state": {"method": "r²SCAN+rVV10", "program": "dft", "energy_above_hull_meV_per_atom": 0, "magnetic_order": "none"}, "notes_on_the_results": {"notes": ["Every transition is moved up by 0.22 eV, which makes the least direct gap 0.99 eV, as in HSE06. That is also its band gap.", "The transition across r²SCAN+rVV10's least direct gap, at a point near k = (0.01, 0, 0.5), is allowed: its Kane energy 2|p|²/m is 1.81 eV, as a mean over polarisations (0.00 across c and 5.4 along c).", "Some polarisation reaches 1 per μm at 0.99 eV, and at 1.54 eV all of them do, a spread of 0.55 eV. By axis, it is first reached at 1.54 eV across c and 0.99 eV along c.", "Up to 8 eV, the mean ε₂, smoothed, has peaks of 5.5 at 1.4 eV and 15 at 2.5 eV.", "Light of 589 nm lies above the direct gap, so the index there is the real part of a complex one, which we haven't tested and which can change fast with the wavelength. The mean index doesn't rise from 656 nm to 486, where it is 4.21 and 3.42, so it has no Abbe number.", "Sunlight (AM1.5G) offers 48.9 mA/cm² above the band gap of 0.99 eV, of which a film 500 nm thick on a mirror, with no reflection at its front, absorbs 48.2. With only the radiative loss of a perfect absorber with that gap, a film's efficiency would be 31.0%.", "The remaining notes are on the crystal's structure and ground state.", "At its size, the gap in r²SCAN+rVV10 is typically 20 to 40% too narrow, by our tests, and can be under half the real one."]}, "run_times": {"this_property": ["HSE06 single point (14 atoms, 32 k-points): 29 s on 16 vCPUs (AMD EPYC).", "r²SCAN+rVV10 single point with independent-particle optics, 2 runs (14 atoms, 32 k-points): 45 s (1 k-point for the optics, 74 empty bands) and 13 min (129 empty bands) on 4 vCPUs (AMD EPYC).", "Together these used 63 vCPU-minutes."]}}